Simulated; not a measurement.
{"formula": "TiNi4Ge", "space_group": "C2/m", "property": "electric field gradients and quadrupole couplings", "method": {"name": "r²SCAN", "program": "our DFT code", "known_error": "In our tests on 74 crystals, 83 quadrupole couplings of various elements lay typically 10% from the measured ones, and within 25% four times in five, though small ones can be far off."}, "notes": ["The gradients are for atoms at rest. Vzz is the tensor's principal value of largest size. A coupling is the size of eQVzz/h, for the isotope's tabulated quadrupole moment Q (Stone, IAEA, INDC(NDS)-0833, 2021). A site's number counts its element's sites in the structure's order."], "caution": "Some of these results are doubtful; see the notes after them.", "structure": {"cell": {"a": 4.279, "b": 7.856, "c": 4.278, "beta": 103.67}, "sites": [["Ti", "2a", 0, 0, 0], ["Ni", "4g", 0, 0.3353, 0], ["Ni", "4h", 0, 0.1669, 0.5], ["Ge", "2d", 0, 0.5, 0.5]], "relaxed_in": "r²SCAN", "starting_structure": "a calculated one from the Alexandria database"}, "values": {"sites": {"Ti": {"Vzz_1e21_V_per_m2": -1.82, "asymmetry": 0.53, "Vzz_axis": "along b (towards a neighbouring Ni)", "isotope": "49Ti", "quadrupole_coupling_size_MHz": 10.9, "highest_NQR_line_MHz": 2.26}, "Ni1": {"Vzz_1e21_V_per_m2": -2.37, "asymmetry": 0.39, "isotope": "61Ni", "quadrupole_coupling_size_MHz": 9.27, "highest_NQR_line_MHz": 4.75}, "Ni2": {"Vzz_1e21_V_per_m2": 0.95, "asymmetry": 0.37, "isotope": "61Ni", "quadrupole_coupling_size_MHz": 3.71, "highest_NQR_line_MHz": 1.89}, "Ge": {"Vzz_1e21_V_per_m2": -5.91, "asymmetry": 0.24, "isotope": "73Ge", "quadrupole_coupling_size_MHz": 28.0, "highest_NQR_line_MHz": 4.65}}}, "ground_state": {"method": "r²SCAN", "program": "our DFT code", "energy_above_hull_meV_per_atom": 95, "magnetic_order": "none"}, "notes_on_the_results": {"notes": ["The gradient at Ni1 and Ni2 is less sure than the known error says. In our repeats of gradients over 0.3 × 10²¹ V/m² that passed our other checks, our DFT code's and VASP's sizes differed by over a quarter at 17 of 48 sites of Ni and 12 of 44 of Ir, against 4% of all others.", "At Ni1, Ni2 and Ge, a coarser mesh of k-points may change the gradient by up to a quarter, or by 0.04 × 10²¹ V/m² where it is small."]}, "run_times": {"this_property": ["Our DFT code, r²SCAN single point with electric field gradients, 2 runs (6 atoms): 31 s (2,560 k-points) and 42 s (6,144 k-points) on 16 vCPUs."]}}